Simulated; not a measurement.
{"formula": "Sc2Au", "space_group": "P-62m", "property": "Bader charges", "method": {"name": "r²SCAN, with Bader's analysis of the density", "program": "our DFT code", "known_error": "In our tests on over 100 crystals, our DFT code's and VASP's mean charges of an element differed by 0.01 e in the median, and by about 0.3 e at most, in perchlorates, where our DFT code's match a calculation with all the electrons."}, "notes": ["Sites are numbered by element in the order of the structure's list, and are given only where an element's atoms differ by 0.05 e or more.", "A Bader charge is not an oxidation state: in a salt it's usually smaller, and in an alloy it also counts how the atoms share the space.", "Our own script averages the atoms' charges, and gives any maximum of the density on a bond between two like atoms of a non-metal or metalloid to those atoms.", "Electrons between the atoms, as in an electride, count as an atom's unless the density has a maximum there.", "The values leave out spin–orbit coupling."], "caution": "The crystal's structure or ground state is in some doubt; see the notes after the results.", "structure": {"cell": {"a": 6.993, "c": 4.584}, "sites": [["Sc", "3f", 0.4106, 0, 0], ["Sc", "3g", 0.7427, 0, 0.5], ["Au", "1a", 0, 0, 0], ["Au", "2d", "1/3", "2/3", 0.5]], "relaxed_in": "r²SCAN", "starting_structure": "a calculated one from the Alexandria database"}, "values": {"mean_charges_e": {"Sc": 1.48, "Au": -2.96}, "charges_of_unlike_sites_e": {"Sc1": 1.52, "Sc2": 1.44, "Au1": -3.36, "Au2": -2.76}, "mean_basin_volumes_Å3": {"Sc": 12.9, "Au": 39.0}}, "ground_state": {"method": "r²SCAN", "program": "our DFT code", "energy_above_hull_meV_per_atom": 68, "magnetic_order": "none"}, "notes_on_the_results": {"notes": ["The remaining notes are on the crystal's structure and ground state.", "The crystal lies 68 meV per atom above another structure of this formula, one from the Materials Project in space group Pnma."]}, "run_times": {"this_property": ["Our DFT code, r²SCAN single point with Bader charges (9 atoms, 539 k-points): 46 s on 4 vCPUs (Intel Xeon)."]}}